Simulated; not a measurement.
{"formula": "InSb3S6", "space_group": "P2_1/m", "property": "Seebeck coefficient against doping and temperature", "of": {"carriers": "holes"}, "method": {"name": "Boltzmann equation at a constant relaxation time, on r²SCAN's bands with spin–orbit coupling and without rVV10", "program": "The DFT code and BoltzTraP2 26.3.1", "known_error": "In our only tests with gaps over 1 eV in r²SCAN, on three oxides and TiCoSb, whose gaps reach 2.2 eV, it fell short of all 14 measured coefficients, typically by a third. Our checks add no k-points between the lines that a note describes, so a value can occasionally be off by several times what they show, above all where many bands cross near an edge, as in a supercell."}, "notes": ["Each mass is that of one parabolic band with as many holes and the same conductivity or Seebeck coefficient.", "The values without an axis are for grains of all orientations side by side. In so low a symmetry the axes are the conductivity's principal ones, which are found anew at each doping and temperature.", "While one sign of carrier conducts, the coefficient depends on how the relaxation time changes with energy, and not on its length. The second set of values has scattering in proportion to the density of states, which in doped crystals missed measurements by more, nearly always falling short, and sometimes had the wrong sign.", "The highest power factor is sought among the dopings of 10¹⁷ to 10²¹ per cm³ that give the coefficient the carriers' own sign, and leave the Fermi level within 0.5 eV of the gap.", "Doping only moves the Fermi level in the static crystal's bands, which is crude at 10²¹ per cm³. Phonon drag and polarons are left out, and whether the crystal can be so doped or so heated isn't calculated.", "The remaining notes are on the crystal's structure and ground state.", "The gap in r²SCAN+rVV10 is typically 20 to 30% too narrow, by our tests."], "caution": "Some of these results are doubtful; see the notes after them.", "values": {"net_doping_per_cm3": [1e+18, 1e+19, 1e+20, 1e+21], "seebeck_coefficient_microvolt_per_K": {"300 K": [614, 416, 223, 62], "600 K": [690, 492, 295, 112], "900 K": [706, 533, 336, 146]}, "seebeck_coefficient_with_scattering_by_density_of_states_microvolt_per_K": {"300 K": [563, 367, 182, 34], "600 K": [654, 456, 260, 91], "900 K": [601, 505, 310, 130]}, "seebeck_coefficient_by_axis_microvolt_per_K": {"best conducting": {"300 K": [629, 431, 239, 71], "600 K": [706, 507, 310, 122], "900 K": [706, 546, 349, 156]}, "second": {"300 K": [592, 394, 199, 43], "600 K": [660, 462, 265, 80], "900 K": [695, 499, 301, 110]}, "third": {"300 K": [621, 423, 228, 55], "600 K": [698, 500, 303, 127], "900 K": [738, 550, 352, 161]}}, "conductivity_over_relaxation_time_1e18_per_ohm_m_s": {"300 K": [0.022, 0.22, 2.1, 16], "600 K": [0.017, 0.17, 1.7, 14], "900 K": [0.015, 0.15, 1.5, 13]}, "conductivity_over_relaxation_time_by_axis_1e18_per_ohm_m_s": {"best conducting": {"300 K": [0.033, 0.33, 3.3, 30], "600 K": [0.03, 0.3, 3.0, 27], "900 K": [0.029, 0.28, 2.8, 25]}, "second": {"300 K": [0.026, 0.26, 2.4, 13], "600 K": [0.017, 0.17, 1.6, 11], "900 K": [0.013, 0.12, 1.2, 9.1]}, "third": {"300 K": [0.0057, 0.057, 0.56, 4.1], "600 K": [0.0048, 0.048, 0.47, 4.0], "900 K": [0.0044, 0.043, 0.43, 3.9]}}, "undoped_seebeck_coefficient_microvolt_per_K": {"600 K": -425, "900 K": -318}, "undoped_seebeck_coefficient_with_scattering_by_density_of_states_microvolt_per_K": {"600 K": -958, "900 K": -675}, "undoped_seebeck_coefficient_by_axis_microvolt_per_K": {"best conducting": {"600 K": -664, "900 K": -455}, "second": {"600 K": 1004, "900 K": 601}, "third": {"600 K": 329, "900 K": 177}}, "undoped_conductivity_over_relaxation_time_1e18_per_ohm_m_s": {"600 K": 3.7e-05, "900 K": 0.004}, "undoped_conductivity_over_relaxation_time_by_axis_1e18_per_ohm_m_s": {"best conducting": {"600 K": 9.4e-05, "900 K": 0.01}, "second": {"600 K": 1.3e-05, "900 K": 0.0012}, "third": {"600 K": 5.5e-06, "900 K": 0.00062}}, "undoped_carriers_of_each_sign_per_cm3": {"600 K": 670000000000000.0, "900 K": 7.9e+16}, "fermi_level_below_the_valence_band_top_eV": {"300 K": [-0.12, -0.06, 0.0, 0.12], "600 K": [-0.3, -0.18, -0.06, 0.1], "900 K": [-0.5, -0.32, -0.14, 0.08]}, "conductivity_mass_in_electron_masses": {"300 K": [1.3, 1.3, 1.4, 1.8], "600 K": [1.6, 1.6, 1.7, 2.0], "900 K": [1.9, 1.9, 1.9, 2.2]}, "seebeck_mass_in_electron_masses": {"300 K": [2.5, 2.5, 2.5, 2.1], "600 K": [2.3, 2.3, 2.3, 2.1], "900 K": [2.1, 2.1, 2.1, 2.0]}, "highest_power_factor_over_relaxation_time_1e10_W_per_m_K2_s": {"300 K": 11, "600 K": 21, "900 K": 28}, "doping_at_that_power_factor_per_cm3": {"300 K": 2e+20, "600 K": 4e+20, "900 K": 7e+20}, "seebeck_coefficient_at_that_power_factor_microvolt_per_K": {"300 K": 162, "600 K": 175, "900 K": 179}, "gap_of_these_bands_eV": 1.31}, "structure": {"cell": {"a": 12.281, "b": 3.746, "c": 12.401, "beta": 104.09}, "sites": [["In", "2e", 0.055, 0.25, 0.2737], ["Sb", "2e", 0.2428, 0.25, 0.5917], ["Sb", "2e", 0.5589, 0.25, 0.1437], ["Sb", "2e", 0.8386, 0.25, 0.9449], ["S", "2e", 0.0228, 0.25, 0.8869], ["S", "2e", 0.2344, 0.25, 0.1989], ["S", "2e", 0.2786, 0.25, 0.8033], ["S", "2e", 0.5981, 0.25, 0.9575], ["S", "2e", 0.6254, 0.25, 0.4225], ["S", "2e", 0.9477, 0.25, 0.5994]], "relaxed_in": "r²SCAN+rVV10", "starting_structure": "a calculated one from the Alexandria database"}, "ground_state": {"method": "r²SCAN+rVV10", "program": "dft", "energy_above_hull_meV_per_atom": 104, "magnetic_order": "none"}, "notes_on_the_results": {"notes": ["The undoped crystal's own electrons and holes change the coefficient by 10 μV/K or more up to 10¹⁸ per cm³ at 900 K, and the second set's often at heavier doping and lower temperature too. Those values hang on the gap, and on giving electrons and holes the same relaxation time. r²SCAN usually makes a gap too narrow. HSE06 gives these bands a gap of 1.73 eV.", "The bands have a gap of 1.31 eV, against a gap of 1.34 eV without spin–orbit coupling.", "The sums count the calculated bands' states within 1.2 eV of the band edges, with BoltzTraP2's limit on the Fermi function's argument (fd._FD_XMAX) set to 60. For the second set, our script finds the mean squared velocity at each energy in bins of 0.005 meV, on up to eight randomly shifted k-meshes.", "BoltzTraP2 interpolated the bands from 884 k-points that symmetry leaves distinct, and misses further points near the edges by about 1 meV. The crystal's lattice planes lie up to 12.0 Å apart, so each k-point near a band edge was put on a line of 16 across the zone, at right angles to those planes. As a check, the sums were repeated with lines of half as many, and with a Fourier series that is smoother from one line to the next, each time with other random shifts. That changes the given tables of Seebeck coefficients and conductivities by 2% or less, with a coefficient's size taken as at least 86 μV/K and at most 500.", "The undoped values hang on the gap, and the coefficient above all on the assumption that electrons and holes have the same relaxation time. At 600 and 900 K they hold only for a perfect crystal, since a real one's defects can outnumber so few carriers. At 300 K so few carriers cross the gap that they aren't given."]}, "run_times": {"this_property": ["r²SCAN single point (20 atoms, 18 k-points): 16 s on 4 vCPUs (AMD EPYC).", "r²SCAN single point (20 atoms, 72 k-points): 11 s on 16 vCPUs (AMD EPYC).", "r²SCAN single point with band energies, 3 runs (20 atoms, 18 k-points): from 10 s (bands at 26 k-points) to 15 s (bands at 73 k-points) on 16 vCPUs (AMD EPYC), summing to 38 s.", "r²SCAN+SOC single point with band energies, 3 runs (20 atoms, 18 k-points): from 31 s (bands at 25 k-points) to 2.0 min (bands at 130 k-points) on 16 vCPUs (AMD EPYC), summing to 4.2 min.", "r²SCAN+SOC single point with band energies, 4 runs (20 atoms, 18 k-points): from 98 s to 5.1 min (both of those: bands at 166 k-points) on 16 vCPUs (Intel Xeon), summing to 13 min.", "BoltzTraP2, band interpolation and Boltzmann transport, 3 runs (20 atoms, 16 bands): from 16 s (448 irreducible k-points) to 24 s (884 irreducible k-points) on 4 vCPUs (AMD EPYC), summing to 63 s.", "Together these used 5.0 vCPU-hours."]}}